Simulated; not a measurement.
{"formula": "C14H20O2", "space_group": "P-1", "property": "effective masses", "method": {"name": "r²SCAN+rVV10 without spin–orbit coupling or phonons, as the bare bands' conductivity masses, averaged over each edge's carriers at 300 K", "program": "The DFT code and BoltzTraP2 26.3.1", "known_error": "We have no test on crystals of molecules or on bands as narrow as its electrons', whose masses depend strongly on the functional, and whose real carriers often hop as small polarons."}, "notes": ["A carrier's mass is the harmonic mean over directions.", "The distance to the next band is the least at one k-point, among the states within 0.1 eV of the edge.", "Values are capped at 50 mₑ. A heavier mass is only rough, and the interpolation's noise can make it far too light.", "Coordinates of k are in the reciprocal axes of the conventional cell.", "The remaining notes are on the crystal's structure and ground state.", "In a crystal of molecules, the gap in r²SCAN+rVV10 was typically 35 to 45% narrower than by G₀W₀ in our tests."], "values": {"electron_mass_mₑ": 5.3, "electron_masses_by_direction_mₑ": {"at 12° from a": 2.3, "at 18° from the normal to the ab plane": 12, "at 19° from b": 25}, "electron_density_of_states_mass_mₑ": 5.2, "effective_density_of_conduction_states_at_300_K_per_cm3": 3e+20, "conduction_bottom_at": "zone-boundary point k = (0.5, 0.5, 0.5)", "distance_to_the_next_conduction_band_eV": 0.0, "hole_mass_mₑ": 2.9, "hole_masses_by_direction_mₑ": {"along a": 1.0, "at 10° from c": 13, "normal to the ac plane": "over 50"}, "hole_density_of_states_mass_mₑ": 4.5, "effective_density_of_valence_states_at_300_K_per_cm3": 2.4e+20, "valence_top_at": "zone-boundary point k = (0.5, 0.5, 0.5)", "distance_to_the_next_valence_band_eV": 0.06}, "structure": {"cell": {"a": 4.756, "b": 11.831, "c": 11.608, "alpha": 67.81, "beta": 78.7, "gamma": 87.55}, "sites": [["C", "2i", 0.0322, 0.285, 0.3736], ["C", "2i", 0.0225, 0.5037, 0.7535], ["C", "2i", 0.0864, 0.4086, 0.3452], ["C", "2i", 0.1278, 0.7498, 0.6959], ["C", "2i", 0.1796, 0.5395, 0.8234], ["C", "2i", 0.2069, 0.9419, 0.2906], ["C", "2i", 0.2188, 0.8543, 0.1217], ["C", "2i", 0.2353, 0.6629, 0.796], ["C", "2i", 0.2243, 0.7644, 0.9542], ["C", "2i", 0.2605, 0.4488, 0.4156], ["C", "2i", 0.3725, 0.9645, 0.3798], ["C", "2i", 0.3864, 0.8811, 0.2079], ["C", "2i", 0.3936, 0.7914, 0.04], ["C", "2i", 0.4031, 0.7009, 0.8729], ["H", "2i", 0.0176, 0.592, 0.2263], ["H", "2i", 0.1172, 0.2169, 0.45], ["H", "2i", 0.0139, 0.8845, 0.3444], ["H", "2i", 0.0277, 0.7973, 0.1799], ["H", "2i", 0.1316, 1.0287, 0.2295], ["H", "2i", 0.0329, 0.7077, 1.0115], ["H", "2i", 0.1389, 0.9399, 0.0603], ["H", "2i", 0.1459, 0.8499, 0.8923], ["H", "2i", 0.1698, 0.8461, 0.6721], ["H", "2i", 0.2638, 0.471, 0.9001], ["H", "2i", 0.2453, 1.0101, 0.4378], ["H", "2i", 0.4151, 0.1517, 0.0181], ["H", "2i", 0.4182, 0.2373, 0.1902], ["H", "2i", 0.4915, 0.3957, 0.5429], ["H", "2i", 0.5012, 0.3797, 0.0659], ["H", "2i", 0.4434, 0.8786, 0.4436], ["H", "2i", 0.4242, 0.0603, 0.8495], ["H", "2i", 0.5279, 0.2942, 0.8979], ["H", "2i", 0.5638, 0.0222, 0.3257], ["H", "2i", 0.5327, 0.2044, 0.7314], ["O", "2i", 0.3049, 0.5582, 0.3919], ["O", "2i", 0.3646, 0.3603, 0.5031]], "relaxed_in": "r²SCAN+rVV10", "starting_structure": "a measured one from the Crystallography Open Database"}, "ground_state": {"method": "r²SCAN+rVV10", "program": "dft", "energy_above_hull_meV_per_atom": 87, "magnetic_order": "none"}, "notes_on_the_results": {"notes": ["Holes, whose edge lies at the zone-boundary point k = (0.5, 0.5, 0.5): 1.04 mₑ along a, 13.2 at 10° from c and 5500 normal to the ac plane, with a harmonic mean of 2.89. Their density-of-states mass, with all bands and valleys, is 4.46 mₑ. At the edge's own wavevector, the next band lies 0.13 eV lower. Among the states within 0.1 eV of the edge, that vertical distance falls to about 0.06 eV.", "The remaining notes are on the crystal's structure and ground state.", "Its volume ends 10% smaller than in the measured structure from which it began. The calculation leaves out thermal and zero-point expansion."]}, "run_times": {"this_property": ["r²SCAN+rVV10 single point with band energies, 5 runs (72 atoms, 20 k-points): from 13 s (bands at 58 k-points) to 84 s (bands at 320 k-points) on 16 vCPUs, summing to 3.7 min.", "BoltzTraP2, band interpolation and Boltzmann transport (72 atoms, 4 bands, 494 irreducible k-points): 5 s on 4 vCPUs (Intel Xeon).", "Together these used 59 vCPU-minutes."]}}